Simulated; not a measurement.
{"formula": "Ti3Ir2In3", "space_group": "P-62m", "property": "optical response and colour of a metal", "method": {"name": "r²SCAN", "program": "dft", "known_error": "In our tests on 21 metals, its reflectance near 633 nm missed the measured one by 4 percentage points in the median, but by 19 to 28 in copper, TiN and AuAl₂, and in an earlier test by 38 in VN."}, "notes": ["The spectrum is that of independent particles, without local fields or spin–orbit coupling. The free electrons' damping isn't calculated, but taken as 0.1 eV. The transitions between bands are smeared by 0.1 eV, and their lifetimes, which would smooth peaks and dips, are left out.", "A reflectance is a flat surface's at normal incidence, and the colour is that of its mirror reflection in daylight. They and ε are means over polarisations. The film is free-standing and has that mean ε, and the sunlight is AM1.5G. The sphere is far smaller than the wavelength, and a value for a range is a mean over photon energy. The dip is the lowest clear local minimum from 390 to 750 nm, and its place is only rough.", "The lowest plasmon is taken as the first energy at which ε₁ rises through zero with an ε₂ under 2, or under 5 if that zero is sharp. The strongest peak of energy loss can lie far higher. Over 8 eV ε₁ often grazes zero, so the plasmon can be many eV wide, and another zero could have counted. Its energy hasn't been tested against measurement."], "structure": {"cell": {"a": 7.338, "c": 3.03}, "sites": [["Ti", "3f", 0.4189, 0, 0], ["Ir", "2d", "1/3", "2/3", 0.5], ["In", "3g", 0.7649, 0, 0.5]], "relaxed_in": "r²SCAN", "starting_structure": "a calculated one, made by putting other elements into a structure from the Materials Project or the Crystallography Open Database and relaxing it with the learned potential PET-OMat"}, "values": {"unscreened_plasma_energy_of_free_electrons_eV": 2.07, "least_unscreened_plasma_energy_over_polarisations_eV": 1.66, "polarisation_of_plasmon_and_onset": "along c", "lowest_plasmon_eV": 13.83, "interband_onset_eV": null, "reflectance_percent": {"450 nm": 50, "550 nm": 54, "633 nm": 58, "650 nm": 59}, "permittivity_at_633_nm": {"ε1": -1.5, "ε2": 25}, "dip_in_reflectance": {"wavelength_nm": 460, "reflectance_percent": 50}, "interband_ε2": {"0.5 eV": 33, "0.75 eV": 58, "1 eV": 54, "1.25 eV": 42, "1.5 eV": 43, "2 eV": 24, "3 eV": 18, "5 eV": 11}, "plasmonic_quality_−ε1/ε2_at_633_nm": 0.06, "colour_CIELAB": {"L*": 79, "a*": 1, "b*": 4, "C*": 4}, "sunlight_absorbed_by_an_opaque_piece_percent": 41, "daylight_through_a_10_nm_film_percent": 20, "width_of_hyperbolic_range_eV": 0.0, "absorption_of_a_small_sphere_in_water_um2_per_um3": {"400 to 700 nm": 12, "700 to 1350 nm": 3.1}, "mean_interband_ε2_from_800_to_2500_nm": 48}, "ground_state": {"method": "r²SCAN", "program": "dft", "energy_above_hull_meV_per_atom": 0, "magnetic_order": "none"}, "notes_on_the_results": {"notes": ["The free electrons' plasma energy is 2.07 eV (1.7 across c and 2.7 along c). The plasmon is given for light polarised along c, where the crystal conducts best. That polarisation's ε₁ first rises through zero at 0.36 eV, but with an ε₂ of 28 that is too damped to count as a plasmon. The lowest zero that is sharp, or has little loss, is the plasmon at 13.83 eV.", "Up to 8 eV, the mean ε₂ of the transitions between bands has a local peak of 56 at 0.8 eV. For light polarised along c, the ε₂ of the transitions between bands is already over 1 at 0.3 eV, the lowest energy that is looked at, so no onset is given. A clear window, in which it stays under 1 just above the plasmon, is looked for only where the plasmon lies under 5 eV.", "The absorption of a small sphere of it in water has no strong, clear peak between 0.5 and 5 eV, but rises to 46 μm² per μm³ by 5 eV. The sphere's plasmon needs ε₁ near −3.5 and a small ε₂.", "From 3.63 eV to 3.92 eV, ε₁ is negative for one polarisation and positive for another, and that is the widest of several such stretches. But to count as hyperbolic it has to be larger in size than ε₂ in both, and no such range is 0.05 eV wide. Within that stretch it comes nearest at 3.80 eV, where ε is 0.90 + 17i across c and −4.9 + 21i along c."]}, "run_times": {"this_property": ["r²SCAN single point with independent-particle optics (8 atoms, 504 k-points, 67 empty bands): 22 min on 4 vCPUs (AMD EPYC)."]}}